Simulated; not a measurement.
{"series": "The ions of ZrCp₂₋ₙClₙ, in the gas", "what_changes": "the number of Cp ligands that Cl replaces, n", "about": "These values are gathered from the members' own records, and the series may have further members that aren't given here. A pair of members is compared in the methods that have both. The methods disagree on it if two put it in opposite orders, each by more than any stated margin, and it's otherwise too close to tell if one is within that margin. Signs are counted likewise. A percentage is null where the mean size is within the margin. Agreement between methods doesn't show that they're right.", "quantities": [{"quantity": "the vertical ionisation energy, in eV", "methods_and_checks": ["Single points in PySCF, in a triple-zeta basis with diffuse functions (quadruple zeta for CCSD(T)), on ωB97X-D3(BJ) structures, with a shared spin–orbit shift and, unless the value is vertical, zero-point energy. A member may never have been made. The check that follows covers only the members that are marked as within it. On 24 measured vertical ionisation energies of transition metals' compounds (d⁰ and d¹⁰ halides and oxides, metallocenes and two carbonyls), ωB97M-V is off by a mean of 0.22 eV (2.3%), which passes the limit of 5% that was set beforehand, as do its trends."], "members": [{"member": "ZrCp2", "ωB97M-V": 5.26, "PBE0-D3(BJ)": 5.34, "r²SCAN-D4": 5.42, "B2GP-PLYP-D3(BJ)": 5.27}, {"member": "ZrCpCl", "ωB97M-V": 6.23, "PBE0-D3(BJ)": 6.35, "r²SCAN-D4": 6.45, "B2GP-PLYP-D3(BJ)": 6.34, "CCSD(T)": 6.42}, {"member": "ZrCl2", "note": "It's within the check. The lowest state of ZrCl2⁺ at the neutral's structure differs from the neutral's by more than one electron's orbital, so a spectrum's first strong band may be another's.", "ωB97M-V": 7.42, "PBE0-D3(BJ)": 7.54, "r²SCAN-D4": 7.58, "B2GP-PLYP-D3(BJ)": 7.51, "CCSD(T)": 7.57}], "agreement": {"margin": 0.05, "all methods": {"on_each_member's_sign": {"agree": 3, "disagree": 0}, "on_each_pair's_order": {"agree": 3, "disagree": 0}}, "PBE0-D3(BJ) against ωB97M-V": {"on_each_member's_sign": {"agree": 3, "disagree": 0}, "on_each_pair's_order": {"agree": 3, "disagree": 0}, "mean_difference": 0.107, "mean_absolute_difference_as_percent_of_the_mean_size": 1.7, "mean_absolute_difference_in_changes_between_members_as_percent_of_their_mean_size": 1.9}, "r²SCAN-D4 against ωB97M-V": {"on_each_member's_sign": {"agree": 3, "disagree": 0}, "on_each_pair's_order": {"agree": 3, "disagree": 0}, "mean_difference": 0.18, "mean_absolute_difference_as_percent_of_the_mean_size": 2.9, "mean_absolute_difference_in_changes_between_members_as_percent_of_their_mean_size": 2.8}, "B2GP-PLYP-D3(BJ) against ωB97M-V": {"on_each_member's_sign": {"agree": 3, "disagree": 0}, "on_each_pair's_order": {"agree": 3, "disagree": 0}, "mean_difference": 0.07, "mean_absolute_difference_as_percent_of_the_mean_size": 1.1, "mean_absolute_difference_in_changes_between_members_as_percent_of_their_mean_size": 4.6}, "CCSD(T) against ωB97M-V": {"on_each_member's_sign": {"agree": 2, "disagree": 0}, "on_each_pair's_order": {"agree": 1, "disagree": 0}, "mean_difference": 0.17, "mean_absolute_difference_as_percent_of_the_mean_size": 2.5, "mean_absolute_difference_in_changes_between_members_as_percent_of_their_mean_size": 3.4}}}, {"quantity": "the adiabatic ionisation energy, in eV", "methods_and_checks": ["Single points in PySCF, in a triple-zeta basis with diffuse functions (quadruple zeta for CCSD(T)), on ωB97X-D3(BJ) structures, with a shared spin–orbit shift and, unless the value is vertical, zero-point energy. A member may never have been made. Each ion has the lowest form that any start reached. Other isomers weren't searched for, and may lie lower. The check that follows covers only the members that are marked as within it. On 23 measured adiabatic ionisation energies of transition metals' compounds (small oxides, carbonyls, Cp compounds and three monofluorides), ωB97M-V is off by a mean of 0.22 eV (2.9%), which passes the limit of 5% that was set beforehand, as do its trends."], "members": [{"member": "ZrCp2", "ωB97M-V": 5.2, "PBE0-D3(BJ)": 5.25, "r²SCAN-D4": 5.32, "B2GP-PLYP-D3(BJ)": 5.19}, {"member": "ZrCpCl", "ωB97M-V": 6.21, "PBE0-D3(BJ)": 6.31, "r²SCAN-D4": 6.42, "B2GP-PLYP-D3(BJ)": 6.32, "CCSD(T)": 6.39}, {"member": "ZrCl2", "ωB97M-V": 7.2, "PBE0-D3(BJ)": 7.22, "r²SCAN-D4": 7.2, "B2GP-PLYP-D3(BJ)": 7.23, "CCSD(T)": 7.26}], "agreement": {"margin": 0.05, "all methods": {"on_each_member's_sign": {"agree": 3, "disagree": 0}, "on_each_pair's_order": {"agree": 3, "disagree": 0}}, "PBE0-D3(BJ) against ωB97M-V": {"on_each_member's_sign": {"agree": 3, "disagree": 0}, "on_each_pair's_order": {"agree": 3, "disagree": 0}, "mean_difference": 0.0567, "mean_absolute_difference_as_percent_of_the_mean_size": 0.9, "mean_absolute_difference_in_changes_between_members_as_percent_of_their_mean_size": 4.0}, "r²SCAN-D4 against ωB97M-V": {"on_each_member's_sign": {"agree": 3, "disagree": 0}, "on_each_pair's_order": {"agree": 3, "disagree": 0}, "mean_difference": 0.11, "mean_absolute_difference_as_percent_of_the_mean_size": 1.8, "mean_absolute_difference_in_changes_between_members_as_percent_of_their_mean_size": 10.5}, "B2GP-PLYP-D3(BJ) against ωB97M-V": {"on_each_member's_sign": {"agree": 3, "disagree": 0}, "on_each_pair's_order": {"agree": 3, "disagree": 0}, "mean_difference": 0.0433, "mean_absolute_difference_as_percent_of_the_mean_size": 0.8, "mean_absolute_difference_in_changes_between_members_as_percent_of_their_mean_size": 6.0}, "CCSD(T) against ωB97M-V": {"on_each_member's_sign": {"agree": 2, "disagree": 0}, "on_each_pair's_order": {"agree": 1, "disagree": 0}, "mean_difference": 0.12, "mean_absolute_difference_as_percent_of_the_mean_size": 1.8, "mean_absolute_difference_in_changes_between_members_as_percent_of_their_mean_size": 12.1}}}, {"quantity": "the adiabatic electron affinity, in eV", "methods_and_checks": ["Single points in PySCF, in a triple-zeta basis with diffuse functions (quadruple zeta for CCSD(T)), on ωB97X-D3(BJ) structures, with a shared spin–orbit shift and, unless the value is vertical, zero-point energy. A member may never have been made. Each ion has the lowest form that any start reached. Other isomers weren't searched for, and may lie lower. The check that follows covers only the members that are marked as within it. On 36 measured adiabatic electron affinities of transition metals' compounds (mostly oxides and carbonyls, with only two halides), ωB97M-V is off by a mean of 0.20 eV (9.8%), which passes the limit of 12% that was set beforehand, as do its trends."], "members": [{"member": "ZrCp2", "ωB97M-V": 0.27, "PBE0-D3(BJ)": 0.43, "r²SCAN-D4": 0.52, "B2GP-PLYP-D3(BJ)": 0.37}, {"member": "ZrCpCl", "note": "The methods disagree on the spin of ZrCpCl⁻: the doublet is lower in ωB97M-V, by up to 0.03 eV. The relaxed ZrCpCl⁻ is taken as the quartet in every method.", "ωB97M-V": 0.68, "PBE0-D3(BJ)": 0.85, "r²SCAN-D4": 0.9, "B2GP-PLYP-D3(BJ)": 0.71, "CCSD(T)": 0.79}, {"member": "ZrCl2", "ωB97M-V": 1.56, "PBE0-D3(BJ)": 1.27, "r²SCAN-D4": 1.33, "B2GP-PLYP-D3(BJ)": 1.47, "CCSD(T)": 1.58}], "agreement": {"margin": 0.05, "all methods": {"on_each_member's_sign": {"agree": 3, "disagree": 0}, "on_each_pair's_order": {"agree": 3, "disagree": 0}}, "PBE0-D3(BJ) against ωB97M-V": {"on_each_member's_sign": {"agree": 3, "disagree": 0}, "on_each_pair's_order": {"agree": 3, "disagree": 0}, "mean_difference": 0.0133, "mean_absolute_difference_as_percent_of_the_mean_size": 24.7, "mean_absolute_difference_in_changes_between_members_as_percent_of_their_mean_size": 35.7}, "r²SCAN-D4 against ωB97M-V": {"on_each_member's_sign": {"agree": 3, "disagree": 0}, "on_each_pair's_order": {"agree": 3, "disagree": 0}, "mean_difference": 0.08, "mean_absolute_difference_as_percent_of_the_mean_size": 27.9, "mean_absolute_difference_in_changes_between_members_as_percent_of_their_mean_size": 37.2}, "B2GP-PLYP-D3(BJ) against ωB97M-V": {"on_each_member's_sign": {"agree": 3, "disagree": 0}, "on_each_pair's_order": {"agree": 3, "disagree": 0}, "mean_difference": 0.0133, "mean_absolute_difference_as_percent_of_the_mean_size": 8.8, "mean_absolute_difference_in_changes_between_members_as_percent_of_their_mean_size": 14.7}, "CCSD(T) against ωB97M-V": {"on_each_member's_sign": {"agree": 2, "disagree": 0}, "on_each_pair's_order": {"agree": 1, "disagree": 0}, "mean_difference": 0.065, "mean_absolute_difference_as_percent_of_the_mean_size": 5.8, "mean_absolute_difference_in_changes_between_members_as_percent_of_their_mean_size": 10.2}}}, {"quantity": "the peak of the total cross section for ionisation by electrons, in Å²", "methods_and_checks": ["The binary-encounter-Bethe (BEB) model, on PySCF's Hartree–Fock orbitals with its threshold moved to DFT's ionisation energy, or on G₀W₀'s levels from ωB97X-D3(BJ). Both have core potentials beyond Ne. On 1 measured peak cross section of a transition metal's compound, BEB on Hartree–Fock's levels is off by 0.30 Å² (2.0%), but that is too few to judge."], "members": [{"member": "ZrCp2", "BEB on Hartree–Fock's levels": 27.9, "BEB on G₀W₀'s levels": 32.0}, {"member": "ZrCpCl", "BEB on Hartree–Fock's levels": 18.8, "BEB on G₀W₀'s levels": 21.3}, {"member": "ZrCl2", "BEB on Hartree–Fock's levels": 11.1, "BEB on G₀W₀'s levels": 12.5}], "agreement": {"BEB on G₀W₀'s levels against BEB on Hartree–Fock's levels": {"on_each_member's_sign": {"agree": 3, "disagree": 0}, "on_each_pair's_order": {"agree": 3, "disagree": 0}, "mean_difference": 2.67, "mean_absolute_difference_as_percent_of_the_mean_size": 13.8, "mean_absolute_difference_in_changes_between_members_as_percent_of_their_mean_size": 16.1}}}, {"quantity": "the mean static electronic polarisability, in Å³", "methods_and_checks": ["ωB97M-V without its VV10 term, in PySCF, with all electrons in x2c-TZVPPall and diffuse functions. The polarisability is the electronic part alone, from the dipole in small static fields. The check that follows covers only the members that are marked as within it. On 16 measured polarisabilities (of hydrides, halides, three metallocenes and OsO4), ωB97M-V is off by a mean of 0.31 Å³ (3.6%), which passes the limit of 6% that was set beforehand, as do its trends."], "members": [{"member": "ZrCp2", "ωB97M-V": 23.1}, {"member": "ZrCpCl", "ωB97M-V": 17.8}, {"member": "ZrCl2", "ωB97M-V": 13.9}]}]}